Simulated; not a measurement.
{"formula": "Mo2O4(P2O7)", "space_group": "Pnma", "property": "point defect", "of": {"defect": "Mo vacancy", "site_is_one_of": [["Mo", "4c", -0.0005, 0.25, 0.2231], ["Mo", "4c", 0.2498, 0.25, 0.4778]]}, "method": {"name": "r²SCAN supercell at one k-point, searched from several starting structures in PBEsol, corrected for its size, and set against HSE06's band edges", "program": "VASP 6.6.1, with our DFT code for the band edges and the permittivity, and pydefect 0.10.1 for the correction"}, "notes": ["Charges from +4 to −6 were calculated, in a supercell of 120 atoms whose images lie 12.4 Å apart. There, at one mean-value k-point, away from Γ, VASP relaxed 83 defect structures with PBEsol, and then, with r²SCAN, the best at each charge that the defect held. A relaxation stops, often at its first step in the second functional, once it is predicted to gain under 4 meV more in the first or 8 meV in the second, and that gain is counted. One that runs out of steps may have up to 50 meV left. The size correction (after Kumagai and Oba) uses a static permittivity of 5.9 to 10.5 by axis.", "Each charge's spin was chosen at a k-point that splits degenerate levels, and in PBEsol unless another came close there, so a higher one may be the true one. Only the nearest neighbours are listed, so longer bonds may be left out.", "The remaining notes are on the crystal's structure and ground state.", "A real form can lie above another if it is made at high pressure or temperature. DFT can also misrank two forms, as r²SCAN puts rutile above anatase, and hcp Co above bcc.", "In a wide-gap oxide of Ti, V, Nb, Ta, Mo or W, the gap in r²SCAN is typically 0 to 15% below the measured edge of absorption, by our tests."], "caution": "Some of these results are doubtful; see the notes after them.", "structure": {"cell": {"a": 12.681, "b": 6.315, "c": 10.621}, "sites": [["Mo", "4c", -0.0005, 0.25, 0.2231], ["Mo", "4c", 0.2498, 0.25, 0.4778], ["P", "4c", 0.0306, 0.25, 0.6883], ["P", "4c", 0.3436, 0.25, 0.9861], ["O", "4c", 0.046, 0.25, 0.0758], ["O", "4c", 0.107, 0.25, 0.5806], ["O", "4c", 0.112, 0.25, 0.3145], ["O", "4c", 0.3299, 0.25, 0.6019], ["O", "4c", 0.3363, 0.25, 0.3516], ["O", "4c", 0.4101, 0.25, 0.1006], ["O", "4c", 0.414, 0.25, 0.8633], ["O", "8d", 0.037, 0.0547, 0.7719], ["O", "8d", 0.2265, 0.5558, 0.4703]], "relaxed_in": "r²SCAN", "starting_structure": "a measured one from the Crystallography Open Database"}, "values": {"stable_charges": null, "transition_levels": null, "formation_energy_with_fermi_level_at_valence_band_top_eV": null, "formation_energy_with_fermi_level_in_mid_gap_eV": null}, "ground_state": {"method": "r²SCAN", "program": "our DFT code", "energy_above_hull_meV_per_atom": 17, "magnetic_order": "none"}, "notes_on_the_results": {"notes": ["The band edges are HSE06's, by our DFT code, 4.2 eV apart. Aligned by the mean electrostatic potential, HSE06's valence-band top lies 0.76 eV below r²SCAN's, and its conduction-band bottom 0.35 eV above r²SCAN's, whose gap is 3.10 eV with the supercell's settings. Unless it is said below, a deep level stays put while those edges move, so its depth changes by that edge's shift.", "The defect's levels aren't settled, since at a charge of +4 and −4 a run didn't finish or didn't settle.", "The study goes on without counting those runs of the defect, so none of the numbers below is settled. That leaves no calculated state at a charge of +4, though one there may be stable. It may lie far lower, so any formation energy below may be far too high, and any charge beyond those that were calculated is a guess. As the Fermi level rises through the gap, the defect's charge goes from +3 to 0, then −1, then −2, then −3. (+3/0) lies 1.01 eV above the valence-band top and 3.21 eV below the conduction-band bottom. It takes more than one electron at once (negative U), and there the charge +2 lies 0.75 eV higher and +1 lies 0.11 eV higher. (0/−1) lies 1.89 eV above the valence-band top and 2.33 eV below the conduction-band bottom. (−1/−2) lies 2.37 eV above the valence-band top and 1.85 eV below the conduction-band bottom. (−2/−3) lies 4.02 eV above the valence-band top and 0.20 eV below the conduction-band bottom. But one of the defect's orbitals is on the border between those that move with their band edge and those that don't, which leaves its level (−2/−3) unsettled.", "At a charge of −3, with three unpaired electrons and 88% of the atoms' spin on two O and two Mo, one O atom nearby moves 1.7 Å, and then has 1 O at 1.22 Å, while 2 other O atoms move 1.0 Å. At a charge of −2, with two unpaired electrons and 98% of the atoms' spin on two O, one O atom nearby moves 1.7 Å, and then has 1 O at 1.22 Å, while 2 other O atoms move 1.0 Å. At a charge of −1, with one unpaired electron and 81% of the atoms' spin on two O, one O atom nearby moves 1.4 Å, and then has 1 O at 1.19 Å, while 5 other O atoms move 0.7 to 1.0 Å. At a charge of 0, with two unpaired electrons and 74% of the atoms' spin on three O, one O atom nearby moves 1.6 Å, and then has 1 O at 1.19 Å, while 3 other O atoms move 0.8 to 0.9 Å. At a charge of +3, with one unpaired electron and 86% of the atoms' spin on two O, one O atom nearby moves 2.4 Å, into the empty site, and then has 1 O at 1.24 Å, while 2 other O atoms move 1.5 to 1.8 Å, and 6 atoms have between them formed 3 O–O bonds of 1.24 to 1.43 Å.", "Formation energy, not settled: 7.05 eV with the Fermi level in mid-gap (4.24 eV at the valence-band top and 2.89 eV at the conduction-band bottom), under the conditions of growth that favour the defect most, with a chemical potential, counted from the element at 0 K, of −5.09 eV for Mo, in equilibrium with solid Mo₃O₆(P₂O₇) (structure by analogy) and solid Mo₂O₂(PO₄)(P₂O₇) from the Materials Project.", "At a charge of 0 the defect can capture an electron from the conduction-band bottom, which frees 2.33 eV. Its luminescence isn't settled, since the run at a charge of −1 with the atoms held didn't finish.", "At a charge of +4, +2, −3, −4 and −6 at least one starting structure didn't settle, or rearranged the whole cell, and is left out. It didn't settle on every site, so a lower one may have been missed. At a charge of −4 or above, the vacancy's holes can bond the anions around it in many ways. So further starting structures brought those anions together, or moved one towards the empty site. The most promising new structures, if any, were also relaxed in r²SCAN, and count where it finds them clearly lower. A still lower one isn't ruled out. The spin isn't settled, since with three unpaired electrons the charge of −1 lies only about 0.05 eV higher than with one. That near the conduction-band bottom, and at so high a charge, (−2/−3) may not lie in the gap at all, given the error of the correction for the cell's size.", "The remaining notes are on the crystal's structure and ground state.", "The crystal lies 17 meV per atom above another structure of this formula, one built by analogy with a form of W₂P₂O₁₁, in space group Pnma too but with its atoms arranged differently."], "on_the_method": {"known_error": "This sort of defect wasn't checked systematically, but donors' levels deeper than 0.1 eV were 0.4 eV from measured ones on average, and anion vacancies' 0.6 eV; formation energies were 0.5 eV off for Schottky and Frenkel pairs, nearly all in halides, and a like calculation of neutral oxygen vacancies was 0.8 eV off."}}, "run_times": {"this_property": ["Our DFT code, r²SCAN single point (60 atoms, 12 k-points): 30 s on 4 vCPUs (AMD EPYC).", "Our DFT code, HSE06 single point with band energies (60 atoms, 12 k-points, bands at 2 k-points): 5.6 min on 32 vCPUs (AMD EPYC).", "Our DFT code, r²SCAN single point with band energies (60 atoms, 45 k-points, bands at 4 k-points): 19 s on 16 vCPUs (AMD EPYC).", "Our DFT code, r²SCAN DFPT Γ-point phonons, permittivity and Born charges with their ground state (60 atoms, 12 k-points, further k-points of its own for the field's response): 3.7 min on 16 vCPUs (AMD EPYC).", "pydefect, finite-size charge corrections, 85 runs: 2 to 4 s each on 4 vCPUs, summing to 3.3 min.", "Its runs, timed or not, include those on the perfect crystal, and any on an element, but not those behind its hull of competing phases."]}}